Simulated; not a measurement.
{"title": "NH₃(g) + CH₃* → NH₂* + CH₄(g), at a surface In atom on InN(11-20)", "sort": "exchange with a surface group", "process": "epitaxy on InN from the vapour, or its doping, pretreatment or contamination", "equation": "NH₃(g) + CH₃* → NH₂* + CH₄(g)", "surface": "InN(11-20): the unreconstructed a-plane. It is clean but for the reacting site. The site is two bonded surface atoms (In and N), of which the first bears CH₃ and the second H. The step takes place at the first of those two atoms. In the equation, * marks a group on the surface.", "molecules": ["ammonia"], "series": [{"series": "exchange with a surface group, as the crystal changes (reaction: NH₃(g) + CH₃* → NH₂* + CH₄(g); face: (11-20); cover of the other sites: none; other atom's group: H)", "what_changes": "the crystal", "here": "InN, at a surface In atom"}, {"series": "exchange with a surface group, as the face changes (reaction: NH₃(g) + CH₃* → NH₂* + CH₄(g); crystal: InN; cover of the other sites: none; other atom's group: H; at a surface In atom)", "what_changes": "the face", "here": "(11-20)"}, {"series": "exchange with a surface group, as the reaction changes (crystal: InN; face: (11-20); cover of the other sites: none; other atom's group: H; at a surface In atom)", "what_changes": "the reaction", "here": "NH₃(g) + CH₃* → NH₂* + CH₄(g)"}], "method": {"slab": "The slab has 5 atomic layers, and was built at the bulk's r²SCAN+rVV10 lattice constants. Its lowest layer is held, as is the underside's ending of H. The top's reconstruction and cover were chosen, and weren't tested against others. For this record DFT relaxed all but the 32 held atoms of the slab's 101 (In₄₀CH₂₀N₄₀), in a periodic cell of 12.25 by 11.41 Å at 90° (1.40 nm²) that is 25 Å high.", "dft": "Plane-wave PAW DFT in our DFT code, with a cutoff of 510 eV (around which the plane waves fade out), a 2×2 mesh of k-points shifted from Γ by 0.5 and 0.5 of a step, Gaussian smearing of 0.02 eV and a dipole correction. Each gas is one molecule in a box, at the same cutoff. Structures were converged on r²SCAN+rVV10's own forces, to 0.03 eV/Å unless a doubt says otherwise, by our optimiser, in which a learned potential only chooses the next point. Each energy is then a single point with a search for lower electronic states, magnetic ones included. The values in HSE06-D3(BJ), rev-vdW-DF2, RPBE and ωB97M-V are such single points on r²SCAN+rVV10's structures, and not those methods' own minima or saddles. RPBE has no dispersion term, so can put a state that dispersion binds, as it does a large adsorbed molecule, far too high.", "search": "Paths were searched with the potential PET-MAD (PET-MAD-S 1.6, learned from r²SCAN without spin), with D3(BJ) added. From 1 choice of reacting atoms it relaxed 112 poses with the bonds half made, tried to climb from 16 of them to saddles, and drove the bonds from 10 other starts, and found 26 paths, repeats included. 2 of the lowest paths were then tried in DFT. The record gives one that runs downhill from the gas if there is one, and otherwise the lowest, preferring those without side reactions. Each saddle has a negative curvature in DFT, and was followed down on both sides. A lower path, or another reaction altogether, may exist. Any barrier between the gas and the path's start wasn't searched for in DFT.", "zero_point_terms": "They are harmonic, from the vibrations of 13 atoms at and around the reacting bonds, with all the others held. Each is for r²SCAN+rVV10's own states, and needn't suit a method whose value is between others.", "warnings": "The optimiser's points go through the program's interface for dynamics, which can warn of a trajectory's energy whenever the search jumps to an unrelated structure. A real change of electronic state at a given structure shows against its single point, and is then listed as a doubt."}, "known_errors": ["This sort of step hasn't been checked against measurements. Where 17 of our saddles' energies from the gas were set against experiments, mostly for small molecules on silicon and metals, r²SCAN+rVV10 was off by 0.38 eV on average (70% of their mean size), and too low in 16. On the same structures the error was 0.30 eV (55%) in rev-vdW-DF2, 0.28 eV (51%) in RPBE.", "In 94 random steps of this kind, a second search with two to four times the tries found a path more than 0.1 eV lower, or one with no barrier, in 6, where barriers averaged 1.0 eV. Six slower ones hadn't ended, and neither search can find a mechanism that wasn't among its routes.", "On our structures, mostly of non-metals, VASP's single points repeated 133 of r²SCAN+rVV10's barriers to 0.008 eV on average (1% of their mean size), and 159 reaction energies to 0.012 eV (1%). A finer k-mesh moved such values by under 0.01 eV on average (under 1%), and by 0.17 eV at most.", "Energies are electronic ones, extrapolated to no smearing, with no zero-point, thermal or entropy terms and no spin–orbit coupling. They hold for this slab and coverage, and the slab's size wasn't varied for this case."], "reacting_bonds": {"site_and_mechanism": "the molecule's H atom bonds to the surface group's C atom, and the rest of the molecule stays on the surface", "bonds_to_form": ["H103–C98"], "bonds_to_break": ["N102–H103", "In10–C98"], "pairs_that_the_search_drew_together": ["N102–In10"]}, "outcome": "One saddle was found on the path.", "values": [{"quantity": "barrier", "definition": "The energy of the saddle less that of the path's start.", "eV": {"r²SCAN+rVV10": 1.7, "HSE06-D3(BJ)": 1.81, "rev-vdW-DF2": 1.65, "RPBE": 1.7, "ωB97M-V": 1.93}, "agreement": "The slab's 4 methods with dispersion span 0.28 eV, or 16% of r²SCAN+rVV10's value.", "zero_point_term_to_add_eV": {"r²SCAN+rVV10": -0.16}}, {"quantity": "saddle's energy from the gas", "definition": "The energy of the saddle less that of the reactants apart. It's negative where the saddle lies below the gas's level.", "eV": {"r²SCAN+rVV10": 0.11, "HSE06-D3(BJ)": 0.25, "rev-vdW-DF2": 0.25, "RPBE": 0.84, "ωB97M-V": 0.32}, "agreement": "The slab's 4 methods with dispersion agree on the sign, and span 0.21 eV, or 191% of r²SCAN+rVV10's value. RPBE, without dispersion, has the same sign as r²SCAN+rVV10.", "zero_point_term_to_add_eV": {"r²SCAN+rVV10": -0.05}}, {"quantity": "reverse barrier", "definition": "The energy of the saddle less that of the path's end.", "eV": {"r²SCAN+rVV10": 0.49, "HSE06-D3(BJ)": 0.41, "rev-vdW-DF2": 0.55, "RPBE": 0.7, "ωB97M-V": 0.52}, "agreement": "The slab's 4 methods with dispersion span 0.14 eV, or 29% of r²SCAN+rVV10's value.", "zero_point_term_to_add_eV": {"r²SCAN+rVV10": -0.09}}, {"quantity": "adsorption energy", "definition": "The energy of the path's start less that of the reactants apart. It's negative where the gas binds, before it reacts. Only places near the reacting sites were searched.", "eV": {"r²SCAN+rVV10": -1.59, "HSE06-D3(BJ)": -1.56, "rev-vdW-DF2": -1.4, "RPBE": -0.86, "ωB97M-V": -1.61}, "agreement": "The slab's 4 methods with dispersion agree on the sign, and span 0.21 eV, or 13% of r²SCAN+rVV10's value. RPBE, without dispersion, has the same sign as r²SCAN+rVV10.", "zero_point_term_to_add_eV": {"r²SCAN+rVV10": 0.12}}, {"quantity": "reaction energy", "definition": "The energy of the products apart less that of the reactants apart. It's negative where the step releases energy. The surface after was relaxed from this path's end, and may not be in its lowest form.", "eV": {"r²SCAN+rVV10": -0.17, "HSE06-D3(BJ)": 0.07, "rev-vdW-DF2": -0.17, "RPBE": 0.01, "ωB97M-V": 0.02}, "agreement": "The slab's 4 methods with dispersion disagree on the sign, and span 0.24 eV, or 141% of r²SCAN+rVV10's value.", "zero_point_term_to_add_eV": {"r²SCAN+rVV10": 0.02}}, {"quantity": "reaction energy to the lowest product found", "definition": "The same equation's energy, to the lowest product of a separate search over sites and conformers, which a learned potential proposed and DFT relaxed. No path to that product was calculated. This case's series take this value. In it In10 is bonded to N12, N24 and N7; In13 is bonded to N15, N102, N12 and N27; N102 is bonded to H105, H104 and In13.", "eV": {"r²SCAN+rVV10": -0.44, "HSE06-D3(BJ)": -0.33, "rev-vdW-DF2": -0.42, "RPBE": -0.34, "ωB97M-V": -0.35}, "agreement": "The slab's 4 methods with dispersion agree on the sign, and span 0.11 eV, or 25% of r²SCAN+rVV10's value. RPBE, without dispersion, has the same sign as r²SCAN+rVV10."}, {"quantity": "reaction energy before anything leaves", "definition": "The energy of the path's end less that of the reactants apart.", "eV": {"r²SCAN+rVV10": -0.37, "HSE06-D3(BJ)": -0.16, "rev-vdW-DF2": -0.3, "RPBE": 0.14, "ωB97M-V": -0.2}, "agreement": "The slab's 4 methods with dispersion agree on the sign, and span 0.21 eV, or 57% of r²SCAN+rVV10's value. RPBE, without dispersion, has the opposite sign to r²SCAN+rVV10.", "zero_point_term_to_add_eV": {"r²SCAN+rVV10": 0.05}}, {"quantity": "desorption energy of what leaves", "definition": "The energy of the products apart less that of the path's end. It includes the surface's relaxation afterwards, and no barrier to it was searched for.", "eV": {"r²SCAN+rVV10": 0.2, "HSE06-D3(BJ)": 0.23, "rev-vdW-DF2": 0.13, "RPBE": -0.13, "ωB97M-V": 0.22}, "agreement": "The slab's 4 methods with dispersion agree on the sign, and span 0.10 eV, or 50% of r²SCAN+rVV10's value. RPBE, without dispersion, has the opposite sign to r²SCAN+rVV10.", "zero_point_term_to_add_eV": {"r²SCAN+rVV10": -0.03}}], "rate_constants": {"about": "log₁₀ of rates in s⁻¹ over one saddle at one site, by harmonic transition-state theory. Each takes its method's energies, and r²SCAN+rVV10's quantum vibrations of the atoms that the zero-point terms cover, with those under 50 cm⁻¹ raised to that. The spread is that of the methods with dispersion. It isn't the whole error, since tunnelling, other paths, anharmonic motion and the other atoms' entropy are left out. None is given where a barrier is too low for the theory, or from a molecule that the method binds by under 3kT. They haven't been checked against measurements, and aren't rates of growth or etching.", "tables": [{"of": "From the gas over the saddle. It's for a free site and an ideal gas at 1 Torr, and holds while adsorbed molecules mostly desorb again. None is given where they would mostly fill the site.", "rates": [{"celsius": 400, "log10_per_second": {"r²SCAN+rVV10": null, "HSE06-D3(BJ)": 0.1, "rev-vdW-DF2": 0.1, "RPBE": -4.3, "ωB97M-V": null}}, {"celsius": 550, "log10_per_second": {"r²SCAN+rVV10": 1.3, "HSE06-D3(BJ)": 0.4, "rev-vdW-DF2": 0.4, "RPBE": -3.2, "ωB97M-V": 0.0}, "spread_in_decades": 1.3}, {"celsius": 700, "log10_per_second": {"r²SCAN+rVV10": 1.4, "HSE06-D3(BJ)": 0.7, "rev-vdW-DF2": 0.7, "RPBE": -2.4, "ωB97M-V": 0.3}, "spread_in_decades": 1.1}]}, {"of": "From the path's start over the saddle. The molecule can desorb instead, so this doesn't rank gases by how readily they react.", "rates": [{"celsius": 400, "log10_per_second": {"r²SCAN+rVV10": 0.9, "HSE06-D3(BJ)": 0.1, "rev-vdW-DF2": 1.3, "RPBE": 0.9, "ωB97M-V": -0.8}, "spread_in_decades": 2.1}, {"celsius": 550, "log10_per_second": {"r²SCAN+rVV10": 3.1, "HSE06-D3(BJ)": 2.4, "rev-vdW-DF2": 3.4, "RPBE": 3.1, "ωB97M-V": 1.6}, "spread_in_decades": 1.8}, {"celsius": 700, "log10_per_second": {"r²SCAN+rVV10": 4.5, "HSE06-D3(BJ)": 4.0, "rev-vdW-DF2": 4.8, "RPBE": 4.6, "ωB97M-V": 3.4}, "spread_in_decades": 1.4}]}, {"of": "Backwards from the path's end over the saddle. The molecule can desorb instead, so this doesn't rank gases by how readily they react.", "rates": [{"celsius": 400, "log10_per_second": {"r²SCAN+rVV10": null, "HSE06-D3(BJ)": 8.4, "rev-vdW-DF2": null, "RPBE": null, "ωB97M-V": 7.6}}]}]}, "states": {"about": "All of these are r²SCAN+rVV10's, unless a key names another method. An atom's number is its place in the cell, and a bonded neighbour is any atom within about 1.3 times the sum of the covalent radii, which at a saddle can be a mere contact. Energies count from the surface before the step, with any arriving gas far away. An imaginary wavenumber is from DFT's curvature along a direction that the optimiser's model gave, so its size is a lower limit. Stiff vibrations are the harmonic ones above 1300 cm⁻¹, of the atoms around the reacting bonds alone. A slab's gap and edges are those of the whole thin slab at its k-points, surface states and underside included, so they aren't the material's own. Those points omit Γ, so they can overstate even the slab's gap, and serve only to compare states. Where a molecule has no bound empty level, its LUMO is a state of its box. The dipole is the whole cell's, and is positive where its positive end is on top.", "in_order": [{"state": "the surface before the step", "is": "a minimum", "lengths_Å": {"In10–C98": 2.16}, "stiff_vibrations_per_cm": [1443, 1467, 3028, 3124, 3131, 3435], "bonded_neighbours_Å": {"In10": "N12 2.10, N24 2.22, N7 2.28, C98 2.16", "C98": "H101 1.09, H99 1.09, H100 1.09, In10 2.16"}, "bader_charges_e": {"In10": 1.46, "C98": -0.38}, "gap_eV": {"r²SCAN+rVV10": 1.26, "HSE06-D3(BJ)": 1.91}, "band_edges_from_the_vacuum_eV": {"r²SCAN+rVV10": {"highest_filled": -5.24, "lowest_empty": -3.98}, "HSE06-D3(BJ)": {"highest_filled": -5.62, "lowest_empty": -3.7}}, "dipole_e_Å": 0.45}, {"state": "the arriving gas", "is": "a molecule of NH₃", "lengths_Å": {"N102–H103": 1.01}, "stiff_vibrations_per_cm": [1670, 1671, 3473, 3592, 3595], "bonded_neighbours_Å": {"N102": "H103 1.01, H104 1.01, H105 1.01", "H103": "N102 1.01"}, "bader_charges_e": {"N102": -1.05, "H103": 0.35}, "homo_lumo_gap_eV": {"r²SCAN+rVV10": 6.23, "HSE06-D3(BJ)": 6.76}}, {"state": "the path's start", "is": "a minimum", "energy_eV": -1.59, "lengths_Å": {"H103–C98": 2.89, "N102–H103": 1.03, "In10–C98": 2.17, "N102–In10": 3.56}, "bonded_neighbours_Å": {"In10": "N12 2.13, N24 2.20, N7 2.25, C98 2.17", "C98": "H100 1.09, H101 1.09, H99 1.09, In10 2.17", "N102": "H105 1.01, H103 1.03, H104 1.03, In14 2.26", "H103": "N102 1.03"}, "bader_charges_e": {"In10": 1.46, "C98": -0.37, "N102": -1.19, "H103": 0.44, "sum over the atoms from the gas": 0.09}, "gap_eV": {"r²SCAN+rVV10": 1.49, "HSE06-D3(BJ)": 2.13}, "dipole_e_Å": 0.76, "other_bonds_since_the_reactants": "In14–N102 formed"}, {"state": "the saddle", "is": "a saddle", "energy_eV": 0.11, "lengths_Å": {"H103–C98": 1.31, "N102–H103": 1.51, "In10–C98": 2.4, "N102–In10": 3.42}, "angles_deg": {"N102–H103–C98": 159, "In10–C98–H103": 73}, "imaginary_wavenumber_per_cm": 1097, "bonded_neighbours_Å": {"In10": "N12 2.07, N24 2.14, N7 2.21, C98 2.40", "C98": "H99 1.09, H101 1.09, H100 1.11, H103 1.31, In10 2.40", "N102": "H105 1.02, H104 1.02, In14 2.17", "H103": "C98 1.31"}, "bader_charges_e": {"In10": 1.56, "C98": -0.44, "N102": -1.2, "H103": 0.35}, "gap_eV": {"r²SCAN+rVV10": 1.28, "HSE06-D3(BJ)": 1.91}, "dipole_e_Å": 0.75, "other_bonds_since_the_reactants": "In14–N102 formed"}, {"state": "the path's end", "is": "a minimum", "energy_eV": -0.37, "lengths_Å": {"H103–C98": 1.09, "N102–H103": 2.72, "In10–C98": 3.36, "N102–In10": 2.42}, "bonded_neighbours_Å": {"In10": "N12 2.06, N24 2.14, N7 2.33, N102 2.42", "C98": "H101 1.09, H99 1.09, H103 1.09, H100 1.09", "N102": "H104 1.02, H105 1.02, In14 2.31, In10 2.42", "H103": "C98 1.09"}, "bader_charges_e": {"In10": 1.55, "C98": -0.04, "N102": -1.24, "H103": -0.01}, "gap_eV": {"r²SCAN+rVV10": 1.25, "HSE06-D3(BJ)": 1.88}, "dipole_e_Å": 0.77, "other_bonds_since_the_reactants": "In14–N102 formed"}, {"state": "the surface after the step", "is": "a minimum", "lengths_Å": {"N102–In10": 2.41}, "stiff_vibrations_per_cm": [1472, 3337, 3408, 3483], "bonded_neighbours_Å": {"In10": "N12 2.06, N24 2.14, N7 2.32, N102 2.41", "N102": "H104 1.02, H105 1.02, In14 2.33, In10 2.41"}, "bader_charges_e": {"In10": 1.53, "N102": -1.24}, "gap_eV": {"r²SCAN+rVV10": 1.23, "HSE06-D3(BJ)": 1.85}, "band_edges_from_the_vacuum_eV": {"r²SCAN+rVV10": {"highest_filled": -4.91, "lowest_empty": -3.69}, "HSE06-D3(BJ)": {"highest_filled": -5.25, "lowest_empty": -3.4}}, "dipole_e_Å": 0.73, "other_bonds_since_the_reactants": "In14–N102 formed"}, {"state": "the leaving gas", "is": "a molecule of CH₄", "lengths_Å": {"H103–C98": 1.09}, "bonded_neighbours_Å": {"C98": "H100 1.09, H101 1.09, H99 1.09, H103 1.09", "H103": "C98 1.09"}, "bader_charges_e": {"C98": 0.02, "H103": 0.0}, "homo_lumo_gap_eV": {"r²SCAN+rVV10": 9.74, "HSE06-D3(BJ)": 10.18}}]}, "structures": {"about": "Positions in Å of the reacting groups and the atoms that hold them, with the vacuum along +z. The slab is periodic in its plane, so two bonded atoms may be printed a cell apart. The minima and saddles are r²SCAN+rVV10's.", "the path's start": "N7 5.12 5.04 14.46; In10 7.25 5.75 14.70; N12 7.23 7.87 14.55; In14 11.31 8.70 14.47; N24 8.12 5.06 12.80; C98 8.00 4.92 16.56; H99 7.90 5.65 17.37; H100 7.44 4.02 16.81; H101 9.05 4.66 16.44; N102 9.99 7.64 15.97; H103 10.20 6.64 15.82; H104 9.00 7.81 15.71; H105 10.11 7.85 16.96", "the saddle": "N7 5.21 5.05 14.50; In10 7.24 5.92 14.51; N12 7.14 8.00 14.53; In14 11.16 8.59 14.61; N24 8.14 5.06 12.78; C98 8.53 5.23 16.41; H99 8.02 5.47 17.34; H100 8.09 4.31 16.00; H101 9.56 4.91 16.60; N102 9.77 7.68 16.01; H103 9.04 6.36 15.98; H104 8.95 8.29 16.01; H105 10.15 7.72 16.95", "the path's end": "N7 5.41 5.14 14.51; In10 7.51 6.13 14.53; N12 7.07 8.15 14.49; In14 11.01 8.47 14.55; N24 8.18 5.06 12.80; C98 7.67 4.34 17.37; H99 6.70 4.83 17.46; H100 7.64 3.58 16.59; H101 7.92 3.88 18.32; N102 9.54 7.00 15.55; H103 8.43 5.09 17.14; H104 9.17 7.41 16.41; H105 10.15 6.21 15.80"}, "notes_on_the_results": {"doubts": ["In its lowest product the fragment is on a neighbouring In atom, and the group's own site is bare, so the reaction energy includes any difference between those sites."]}, "run_times": ["relaxations with the learned potential PET-MAD and D3(BJ) (101 atoms): 31 s on 8 vCPUs (Intel Xeon).", "search for the step's paths with the learned potential PET-MAD and D3(BJ), 2 runs (105 atoms): 857 to 1,872 s each on 16 vCPUs (AMD EPYC, Intel Xeon).", "r²SCAN+rVV10 relaxation in our DFT code, with the learned potential PET-MAD choosing the steps, 10 runs (100 to 105 atoms): 47 to 166 s each on 16 vCPUs (AMD EPYC, Intel Xeon).", "r²SCAN+rVV10 single point in our DFT code, with a search for lower electronic states, 13 runs (100 to 105 atoms): 87 to 214 s each on 16 vCPUs (AMD EPYC, Intel Xeon).", "r²SCAN+rVV10 relaxation of a molecule in our DFT code, with the learned potential PET-MAD choosing the steps, 2 runs (4 to 5 atoms): 11 to 12 s each on 8 vCPUs (AMD EPYC).", "r²SCAN+rVV10 single point of a molecule in our DFT code, with a search for lower electronic states, 2 runs (4 to 5 atoms): 13 to 36 s each on 8 vCPUs (AMD EPYC, Intel Xeon).", "r²SCAN+rVV10 search for saddles and their ends in our DFT code, with the learned potential PET-MAD choosing the steps (105 atoms): 692 s on 16 vCPUs (AMD EPYC).", "search for the lowest product with the learned potential PET-MAD and D3(BJ), 2 runs (105 atoms): 242 to 316 s each on 16 vCPUs (AMD EPYC).", "rev-vdW-DF2 single point in our DFT code, with a search for lower electronic states, 3 runs (100 to 101 atoms): 124 to 413 s each on 16 vCPUs (Intel Xeon).", "RPBE single point in our DFT code, with a search for lower electronic states, 3 runs (100 to 101 atoms): 89 to 175 s each on 16 vCPUs (AMD EPYC, Intel Xeon).", "HSE06-D3(BJ) single point in our DFT code, with a search for lower electronic states, 2 runs (100 atoms): 22 to 23 s each on one H100.", "ωB97M-V single point in our DFT code, with a search for lower electronic states, 2 runs (100 atoms): 57 to 63 s each on one H100.", "rev-vdW-DF2 single point of a molecule in our DFT code, with a search for lower electronic states, 2 runs (4 to 5 atoms): 10 to 12 s each on 8 vCPUs (AMD EPYC).", "RPBE single point of a molecule in our DFT code, with a search for lower electronic states, 2 runs (4 to 5 atoms): 6 to 7 s each on 8 vCPUs (AMD EPYC).", "HSE06-D3(BJ) single point of a molecule in our DFT code, with a search for lower electronic states, 2 runs (4 to 5 atoms): 11 to 14 s each on 8 vCPUs (AMD EPYC).", "ωB97M-V single point of a molecule in our DFT code, with a search for lower electronic states, 2 runs (4 to 5 atoms): 32 to 36 s each on 8 vCPUs (AMD EPYC).", "HSE06-D3(BJ) single point in our DFT code, with a search for lower electronic states (101 atoms): 606 s on 16 vCPUs (AMD EPYC).", "ωB97M-V single point in our DFT code, with a search for lower electronic states (101 atoms): 4,655 s on 16 vCPUs (Intel Xeon).", "rev-vdW-DF2 single points on 4 structures in our DFT code, with a search for lower electronic states (105 atoms): 347 s on 16 vCPUs (AMD EPYC).", "RPBE single points on 4 structures in our DFT code, with a search for lower electronic states (105 atoms): 300 s on 16 vCPUs (AMD EPYC).", "HSE06-D3(BJ) single points on 4 structures in our DFT code, with a search for lower electronic states (105 atoms): 3,653 s on 16 vCPUs (Intel Xeon).", "ωB97M-V single points on 4 structures in our DFT code, with a search for lower electronic states (105 atoms): 12,102 s on 16 vCPUs (AMD EPYC).", "r²SCAN+rVV10 force constants by finite differences in our DFT code, 5 runs (100 to 105 atoms): 591 to 1,431 s each on 16 vCPUs (AMD EPYC, Intel Xeon).", "r²SCAN+rVV10 force constants by finite differences in our DFT code, 2 runs (4 to 5 atoms): 40 to 62 s each on 8 vCPUs (AMD EPYC)."]}